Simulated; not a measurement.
{"material": "amorphous P₀.₆Al₀.₄O₂.₁ on GaN", "family": "amorphous insulators on GaN and silicon carbide", "design": {"channel": "GaN", "host": "P", "guest": "Al", "share": 0.4, "nitrogen": 0}, "what": "one periodic stack of amorphous P₀.₆Al₀.₄O₂.₁ and GaN(0001), with two interfaces", "formula": "Al16Ga120H18N120O93P24", "method": "Quenched from the melt with the learned potential PET-MAD, and partly relaxed in r²SCAN with the channel's inner planes held. The barriers use this stack's line-up, HSE06 edges for the channel, and dielectric-dependent PBE0 edges for the vibrating glass. The channel is two mirrored halves, whose backs are capped with hydrogen and face each other across a gap.", "check_against_measurements": {"summary": "Barriers for holes were compared with 18 photoemission values from three groups, mostly of simple oxides on GaN. A change of insulator within one group's values was 0.63 eV off, against 1.03 eV for predicting no change, but among the metal oxides alone it was hardly better than predicting no change. Barriers for electrons failed the same check (1.6 eV off, no better than no change), and oxynitrides, the interface's own dipole and the other properties are unchecked.", "properties": {"barrier for holes": {"bar": "missed, with an error in a change of 0.63 eV, where 0.5 was allowed and predicting no change gives 1.03", "least_change_taken_as_resolved": "0.65 eV"}}, "failed": {"barrier for electrons": "an error in a change of 1.63 eV, against a bar of 0.50 and 1.60 for predicting no change"}}, "known_limit": "Against 12 measured cases on GaN and SiC, ten of this method's conduction edges were within about 0.8 eV, as often high as low. MgO's was about 3 eV too low, and that of an oxide of Al and Ti 1.5 eV too high. So a change in the barrier for electrons between insulators was no better than predicting none.", "caveats": ["By our own rule, a cell is partly crystallised if its cations' strongest Bragg peak is over half a perfect crystal's. Glassy ones have 0.15 to 0.4 of it, and some lie between.", "The hybrid's gaps of these glasses can miss those of real films by about 2 eV either way. Silica's is 9.9 eV against a measured 8.9 (Afanas'ev and Stesmans, 2000), and MgO's barriers on GaN are 2.3 eV for holes and 0.1 for electrons, against a measured 1.2 and 2.8 (Supardan and colleagues, 2019)."], "quench_ps": 13.8, "partly_crystallised": false, "strongest_bragg_peak_of_the_cations": 0.223, "barriers_ev": {"electrons": 3.861, "holes": 2.227}, "r2scan_gap_at_one_k_point_ev": 1.121, "largest_force_left_ev_angstrom": 0.102, "structure_from_learned_potential": {"lattice_angstrom": [[9.567, 5.524, 0.0], [-9.567, 5.524, 0.0], [0.0, 0.0, 48.369]], "sites_fractional": [["Ga", 0.0027, 0.4997, 0.5829], ["Ga", 0.1739, 0.8343, 0.5811], ["Ga", 1.0, 0.998, 0.5788], ["Ga", 0.1677, 0.3305, 0.5791], ["Ga", 0.3336, 0.6608, 0.5817], ["Ga", 0.3334, 0.1664, 0.5811], ["Ga", 0.5042, 0.5061, 0.5801], ["Ga", 0.6665, 0.8294, 0.5788], ["Ga", 0.5038, 1.0, 0.5785], ["Ga", 0.6672, 0.3293, 0.58], ["Ga", 0.8345, 0.6663, 0.579], ["Ga", 0.8335, 0.166, 0.579], ["N", 0.1697, 0.6669, 0.5676], ["N", 0.3372, 0.0036, 0.5672], ["N", 0.167, 0.1631, 0.5667], ["N", 0.3313, 0.4962, 0.5662], ["N", 0.4985, 0.8284, 0.5675], ["N", 0.5003, 0.3335, 0.5683], ["N", 0.6719, 0.668, 0.5649], ["N", 0.8344, 0.0003, 0.566], ["N", 0.6685, 0.1665, 0.5648], ["N", 0.8346, 0.4985, 0.5682], ["N", 0.0065, 0.8328, 0.5671], ["N", 0.002, 0.333, 0.5674], ["Ga", 0.1671, 0.6665, 0.5273], ["Ga", 0.3335, 0.0006, 0.5267], ["Ga", 0.1669, 0.1663, 0.5263], ["Ga", 0.3332, 0.5, 0.5265], ["Ga", 0.4993, 0.8318, 0.5267], ["Ga", 0.5001, 0.3336, 0.5272], ["Ga", 0.6672, 0.6667, 0.5257], ["Ga", 0.8333, 0.0003, 0.5261], ["Ga", 0.667, 0.1669, 0.5256], ["Ga", 0.8339, 0.4996, 0.5272], ["Ga", 0.0014, 0.833, 0.5266], ["Ga", 0.0004, 0.3339, 0.5269], ["N", 0.0, 0.5, 0.5131], ["N", 0.1667, 0.8333, 0.5131], ["N", 0.0, 0.0, 0.5131], ["N", 0.1667, 0.3333, 0.5131], ["N", 0.3333, 0.6667, 0.5131], ["N", 0.3333, 0.1667, 0.5131], ["N", 0.5, 0.5, 0.5131], ["N", 0.6667, 0.8333, 0.5131], ["N", 0.5, 0.0, 0.5131], ["N", 0.6667, 0.3333, 0.5131], ["N", 0.8333, 0.6667, 0.5131], ["N", 0.8333, 0.1667, 0.5131], ["Ga", 0.0, 0.5, 0.4727], ["Ga", 0.1667, 0.8333, 0.4727], ["Ga", 0.0, 0.0, 0.4727], ["Ga", 0.1667, 0.3333, 0.4727], ["Ga", 0.3333, 0.6667, 0.4727], ["Ga", 0.3333, 0.1667, 0.4727], ["Ga", 0.5, 0.5, 0.4727], ["Ga", 0.6667, 0.8333, 0.4727], ["Ga", 0.5, 0.0, 0.4727], ["Ga", 0.6667, 0.3333, 0.4727], ["Ga", 0.8333, 0.6667, 0.4727], ["Ga", 0.8333, 0.1667, 0.4727], ["N", 0.1667, 0.6667, 0.4594], ["N", 0.3333, 1.0, 0.4594], ["N", 0.1667, 0.1667, 0.4594], ["N", 0.3333, 0.5, 0.4594], ["N", 0.5, 0.8333, 0.4594], ["N", 0.5, 0.3333, 0.4594], ["N", 0.6667, 0.6667, 0.4594], ["N", 0.8333, 1.0, 0.4594], ["N", 0.6667, 0.1667, 0.4594], ["N", 0.8333, 0.5, 0.4594], ["N", 0.0, 0.8333, 0.4594], ["N", 1.0, 0.3333, 0.4594], ["Ga", 0.1667, 0.6667, 0.419], ["Ga", 0.3333, 1.0, 0.419], ["Ga", 0.1667, 0.1667, 0.419], ["Ga", 0.3333, 0.5, 0.419], ["Ga", 0.5, 0.8333, 0.419], ["Ga", 0.5, 0.3333, 0.419], ["Ga", 0.6667, 0.6667, 0.419], ["Ga", 0.8333, 1.0, 0.419], ["Ga", 0.6667, 0.1667, 0.419], ["Ga", 0.8333, 0.5, 0.419], ["Ga", 0.0, 0.8333, 0.419], ["Ga", 1.0, 0.3333, 0.419], ["N", 0.0, 0.5, 0.4058], ["N", 0.1667, 0.8333, 0.4058], ["N", 0.0, 0.0, 0.4058], ["N", 0.1667, 0.3333, 0.4058], ["N", 0.3333, 0.6667, 0.4058], ["N", 0.3333, 0.1667, 0.4058], ["N", 0.5, 0.5, 0.4058], ["N", 0.6667, 0.8333, 0.4058], ["N", 0.5, 0.0, 0.4058], ["N", 0.6667, 0.3333, 0.4058], ["N", 0.8333, 0.6667, 0.4058], ["N", 0.8333, 0.1667, 0.4058], ["Ga", 0.0, 0.5, 0.3653], ["Ga", 0.1667, 0.8333, 0.3653], ["Ga", 0.0, 0.0, 0.3653], ["Ga", 0.1667, 0.3333, 0.3653], ["Ga", 0.3333, 0.6667, 0.3653], ["Ga", 0.3333, 0.1667, 0.3653], ["Ga", 0.5, 0.5, 0.3653], ["Ga", 0.6667, 0.8333, 0.3653], ["Ga", 0.5, 0.0, 0.3653], ["Ga", 0.6667, 0.3333, 0.3653], ["Ga", 0.8333, 0.6667, 0.3653], ["Ga", 0.8333, 0.1667, 0.3653], ["N", 0.1667, 0.6667, 0.3521], ["N", 0.3333, 1.0, 0.3521], ["N", 0.1667, 0.1667, 0.3521], ["N", 0.3333, 0.5, 0.3521], ["N", 0.5, 0.8333, 0.3521], ["N", 0.5, 0.3333, 0.3521], ["N", 0.6667, 0.6667, 0.3521], ["N", 0.8333, 1.0, 0.3521], ["N", 0.6667, 0.1667, 0.3521], ["N", 0.8333, 0.5, 0.3521], ["N", 0.0, 0.8333, 0.3521], ["N", 1.0, 0.3333, 0.3521], ["H", 0.3333, 1.0, 0.331], ["H", 0.1667, 0.1667, 0.331], ["H", 0.3333, 0.5, 0.331], ["H", 0.5, 0.8333, 0.331], ["H", 0.6667, 0.6667, 0.331], ["H", 0.6667, 0.1667, 0.331], ["H", 0.8333, 0.5, 0.331], ["H", 0.0, 0.8333, 0.331], ["H", 1.0, 0.3333, 0.331], ["Ga", 0.9943, 0.4957, 0.0021], ["Ga", 0.1664, 0.834, 0.0012], ["Ga", 0.0059, 0.0002, 0.9988], ["Ga", 0.1638, 0.3234, 0.9974], ["Ga", 0.3296, 0.6632, 0.0012], ["Ga", 0.3429, 0.1739, 0.9973], ["Ga", 0.4837, 0.4833, 0.0011], ["Ga", 0.665, 0.8336, 0.001], ["Ga", 0.5019, 0.0014, 0.0027], ["Ga", 0.6657, 0.3301, 0.0041], ["Ga", 0.8294, 0.664, 0.0034], ["Ga", 0.8494, 0.1695, 0.9964], ["N", 0.1625, 0.6646, 0.0127], ["N", 0.3338, 0.9992, 0.0135], ["N", 0.1717, 0.1625, 0.0126], ["N", 0.3238, 0.4955, 0.0134], ["N", 0.4966, 0.83, 0.0139], ["N", 0.5035, 0.33, 0.0158], ["N", 0.6569, 0.66, 0.0115], ["N", 0.8375, 0.9988, 0.0121], ["N", 0.6734, 0.166, 0.0128], ["N", 0.8308, 0.4987, 0.0154], ["N", 0.9977, 0.831, 0.0134], ["N", 0.0003, 0.3348, 0.0137], ["Ga", 0.1661, 0.6665, 0.0538], ["Ga", 0.3336, 0.0012, 0.0536], ["Ga", 0.1682, 0.1666, 0.0528], ["Ga", 0.3309, 0.4983, 0.0536], ["Ga", 0.4993, 0.8326, 0.0542], ["Ga", 0.4995, 0.332, 0.0549], ["Ga", 0.6643, 0.6654, 0.0535], ["Ga", 0.8351, 0.0013, 0.053], ["Ga", 0.6687, 0.1666, 0.0536], ["Ga", 0.8333, 0.4995, 0.0551], ["Ga", 0.0005, 0.8345, 0.054], ["Ga", 0.0, 0.3326, 0.0535], ["N", 0.0, 0.5, 0.0669], ["N", 0.1667, 0.8333, 0.0669], ["N", 0.0, 0.0, 0.0669], ["N", 0.1667, 0.3333, 0.0669], ["N", 0.3333, 0.6667, 0.0669], ["N", 0.3333, 0.1667, 0.0669], ["N", 0.5, 0.5, 0.0669], ["N", 0.6667, 0.8333, 0.0669], ["N", 0.5, 0.0, 0.0669], ["N", 0.6667, 0.3333, 0.0669], ["N", 0.8333, 0.6667, 0.0669], ["N", 0.8333, 0.1667, 0.0669], ["Ga", 0.0, 0.5, 0.1074], ["Ga", 0.1667, 0.8333, 0.1074], ["Ga", 0.0, 0.0, 0.1074], ["Ga", 0.1667, 0.3333, 0.1074], ["Ga", 0.3333, 0.6667, 0.1074], ["Ga", 0.3333, 0.1667, 0.1074], ["Ga", 0.5, 0.5, 0.1074], ["Ga", 0.6667, 0.8333, 0.1074], ["Ga", 0.5, 0.0, 0.1074], ["Ga", 0.6667, 0.3333, 0.1074], ["Ga", 0.8333, 0.6667, 0.1074], ["Ga", 0.8333, 0.1667, 0.1074], ["N", 0.1667, 0.6667, 0.1206], ["N", 0.3333, 1.0, 0.1206], ["N", 0.1667, 0.1667, 0.1206], ["N", 0.3333, 0.5, 0.1206], ["N", 0.5, 0.8333, 0.1206], ["N", 0.5, 0.3333, 0.1206], ["N", 0.6667, 0.6667, 0.1206], ["N", 0.8333, 1.0, 0.1206], ["N", 0.6667, 0.1667, 0.1206], ["N", 0.8333, 0.5, 0.1206], ["N", 0.0, 0.8333, 0.1206], ["N", 1.0, 0.3333, 0.1206], ["Ga", 0.1667, 0.6667, 0.1611], ["Ga", 0.3333, 1.0, 0.1611], ["Ga", 0.1667, 0.1667, 0.1611], ["Ga", 0.3333, 0.5, 0.1611], ["Ga", 0.5, 0.8333, 0.1611], ["Ga", 0.5, 0.3333, 0.1611], ["Ga", 0.6667, 0.6667, 0.1611], ["Ga", 0.8333, 1.0, 0.1611], ["Ga", 0.6667, 0.1667, 0.1611], ["Ga", 0.8333, 0.5, 0.1611], ["Ga", 0.0, 0.8333, 0.1611], ["Ga", 1.0, 0.3333, 0.1611], ["N", 0.0, 0.5, 0.1743], ["N", 0.1667, 0.8333, 0.1743], ["N", 0.0, 0.0, 0.1743], ["N", 0.1667, 0.3333, 0.1743], ["N", 0.3333, 0.6667, 0.1743], ["N", 0.3333, 0.1667, 0.1743], ["N", 0.5, 0.5, 0.1743], ["N", 0.6667, 0.8333, 0.1743], ["N", 0.5, 0.0, 0.1743], ["N", 0.6667, 0.3333, 0.1743], ["N", 0.8333, 0.6667, 0.1743], ["N", 0.8333, 0.1667, 0.1743], ["Ga", 0.0, 0.5, 0.2148], ["Ga", 0.1667, 0.8333, 0.2148], ["Ga", 0.0, 0.0, 0.2148], ["Ga", 0.1667, 0.3333, 0.2148], ["Ga", 0.3333, 0.6667, 0.2148], ["Ga", 0.3333, 0.1667, 0.2148], ["Ga", 0.5, 0.5, 0.2148], ["Ga", 0.6667, 0.8333, 0.2148], ["Ga", 0.5, 0.0, 0.2148], ["Ga", 0.6667, 0.3333, 0.2148], ["Ga", 0.8333, 0.6667, 0.2148], ["Ga", 0.8333, 0.1667, 0.2148], ["N", 0.1667, 0.6667, 0.228], ["N", 0.3333, 1.0, 0.228], ["N", 0.1667, 0.1667, 0.228], ["N", 0.3333, 0.5, 0.228], ["N", 0.5, 0.8333, 0.228], ["N", 0.5, 0.3333, 0.228], ["N", 0.6667, 0.6667, 0.228], ["N", 0.8333, 1.0, 0.228], ["N", 0.6667, 0.1667, 0.228], ["N", 0.8333, 0.5, 0.228], ["N", 0.0, 0.8333, 0.228], ["N", 1.0, 0.3333, 0.228], ["H", 0.3333, 1.0, 0.2491], ["H", 0.1667, 0.1667, 0.2491], ["H", 0.3333, 0.5, 0.2491], ["H", 0.5, 0.8333, 0.2491], ["H", 0.6667, 0.6667, 0.2491], ["H", 0.6667, 0.1667, 0.2491], ["H", 0.8333, 0.5, 0.2491], ["H", 0.0, 0.8333, 0.2491], ["H", 1.0, 0.3333, 0.2491], ["O", 0.0213, 0.5982, 0.8931], ["P", 0.859, 0.2247, 0.7094], ["O", 0.3196, 0.6995, 0.8185], ["O", 0.972, 0.9693, 0.6173], ["O", 0.867, 0.3622, 0.7186], ["O", 0.4074, 0.1455, 0.9625], ["O", 0.4352, 0.1309, 0.7854], ["Al", 0.0322, 0.1341, 0.9396], ["P", 0.3774, 0.1017, 0.7236], ["O", 0.9709, 0.3463, 0.8992], ["Al", 0.3096, 0.2032, 0.7743], ["Al", 0.4697, 0.7584, 0.7993], ["P", 0.406, 0.9897, 0.7756], ["O", 0.8249, 0.8336, 0.6575], ["O", 0.0404, 0.5642, 0.7642], ["P", 0.1034, 0.2747, 0.7413], ["P", 0.3166, 0.6723, 0.9321], ["P", 0.2606, 0.9641, 0.8665], ["O", 0.3742, 0.3334, 0.7986], ["O", 0.6655, 0.3812, 0.963], ["P", 0.0257, 0.4368, 0.7802], ["O", 0.963, 0.9599, 0.6975], ["Al", 0.2228, 0.5392, 0.8321], ["O", 0.1574, 0.1824, 0.6632], ["O", 0.1306, 0.9104, 0.6583], ["O", 0.0181, 0.5073, 0.6195], ["Al", 0.8997, 0.8212, 0.7993], ["O", 0.8244, 0.6901, 0.6993], ["O", 0.5589, 0.527, 0.9369], ["O", 0.2516, 0.113, 0.8762], ["P", 0.4834, 0.6118, 0.7466], ["O", 0.1718, 0.051, 0.7935], ["O", 0.9412, 0.1897, 0.734], ["O", 0.3, 0.1629, 0.6208], ["O", 0.9537, 0.7548, 0.9165], ["O", 0.5, 0.8659, 0.6935], ["Al", 0.6435, 0.5696, 0.8601], ["O", 0.6353, 0.9744, 0.9194], ["P", 0.2389, 0.868, 0.6495], ["O", 0.1819, 0.5488, 0.9192], ["O", 0.3803, 0.9706, 0.6618], ["O", 0.2378, 0.0387, 0.7087], ["P", 0.5577, 0.6197, 0.9137], ["Al", 0.3488, 0.9703, 0.9453], ["O", 0.4001, 0.4616, 0.7507], ["O", 0.5187, 0.565, 0.6143], ["Al", 0.1305, 0.328, 0.6792], ["O", 0.3801, 0.3587, 0.9726], ["O", 0.8661, 0.9345, 0.8186], ["O", 0.1188, 0.3893, 0.7628], ["Al", 0.543, 0.039, 0.6828], ["O", 0.6485, 0.8578, 0.9632], ["O", 0.3188, 0.6329, 0.6196], ["O", 0.2371, 0.8632, 0.6176], ["O", 0.5475, 0.0215, 0.6155], ["O", 0.7991, 0.5887, 0.8772], ["O", 0.8083, 0.4971, 0.9222], ["O", 0.755, 0.6438, 0.7947], ["P", 0.6708, 0.1587, 0.6268], ["P", 0.4274, 0.456, 0.8182], ["O", 0.6152, 0.8645, 0.8215], ["O", 0.8691, 0.3337, 0.7756], ["P", 0.8355, 0.8368, 0.6256], ["O", 0.3034, 0.4373, 0.8362], ["O", 0.6577, 0.2857, 0.6175], ["O", 0.8438, 0.642, 0.9648], ["O", 0.0432, 0.2365, 0.9681], ["Al", 0.8683, 0.4499, 0.7485], ["O", 0.1882, 0.7202, 0.6604], ["O", 0.9003, 0.8046, 0.7615], ["O", 0.2324, 0.0067, 0.9225], ["Al", 0.0685, 0.8818, 0.9401], ["O", 0.0719, 0.4499, 0.8097], ["O", 0.3951, 0.2201, 0.7415], ["O", 0.7059, 0.8381, 0.6993], ["O", 0.1788, 0.3396, 0.7144], ["Al", 0.4053, 0.5559, 0.6398], ["O", 0.3119, 0.6377, 0.9627], ["P", 0.7693, 0.6574, 0.763], ["O", 0.4321, 0.254, 0.9134], ["Al", 0.1637, 0.5788, 0.6397], ["Al", 0.757, 0.9409, 0.8998], ["O", 0.4599, 0.7153, 0.7625], ["P", 0.8993, 0.6207, 0.9003], ["P", 0.6451, 0.9839, 0.9504], ["O", 0.9272, 0.4668, 0.9641], ["O", 0.4989, 0.141, 0.7046], ["P", 0.1838, 0.9363, 0.8079], ["O", 0.761, 0.9632, 0.864], ["O", 0.3295, 0.8113, 0.9262], ["O", 0.2808, 0.9964, 0.8336], ["O", 0.151, 0.1881, 0.7559], ["O", 0.949, 0.2526, 0.6836], ["O", 0.0238, 0.9859, 0.9601], ["O", 0.1729, 0.2999, 0.6178], ["P", 0.7361, 0.876, 0.8377], ["O", 0.2149, 0.4818, 0.6614], ["O", 0.5367, 0.445, 0.8368], ["P", 0.8161, 0.4997, 0.9543], ["O", 0.1921, 0.2085, 0.92], ["O", 0.4374, 0.6586, 0.9186], ["O", 0.2538, 0.8781, 0.7879], ["O", 0.6492, 0.6685, 0.7486], ["O", 0.472, 0.6452, 0.7147], ["O", 0.6646, 0.1484, 0.6581], ["P", 0.8347, 0.8195, 0.6897], ["P", 0.2594, 0.2578, 0.6361], ["O", 0.371, 0.9792, 0.7432], ["O", 0.3769, 0.3817, 0.6507], ["O", 0.7151, 0.1039, 0.7078], ["O", 0.1656, 0.5307, 0.8671], ["O", 0.4992, 0.9358, 0.7836], ["O", 0.6899, 0.7602, 0.9108], ["O", 0.7155, 0.7353, 0.8477], ["O", 0.8107, 0.1737, 0.6169], ["O", 0.5048, 0.9767, 0.9622], ["O", 0.7102, 0.8484, 0.6163], ["O", 0.0405, 0.8155, 0.8147], ["O", 0.1802, 0.8526, 0.9628], ["O", 0.1196, 0.8466, 0.8715], ["O", 0.773, 0.5338, 0.7501], ["Al", 0.127, 0.0233, 0.6819], ["O", 0.8368, 0.7049, 0.6168], ["P", 0.5448, 0.7588, 0.6919], ["O", 0.7638, 0.1219, 0.9613], ["P", 0.2788, 0.1525, 0.9068], ["P", 0.0781, 0.4884, 0.8927], ["O", 0.522, 0.5404, 0.8867], ["O", 0.4925, 0.5986, 0.8047], ["Al", 0.4796, 0.332, 0.9471], ["O", 0.3916, 0.9875, 0.879], ["O", 0.9095, 0.0365, 0.9163], ["O", 0.5161, 0.6812, 0.6652]]}, "structure_after_r2scan": {"lattice_angstrom": [[9.567, 5.524, 0.0], [-9.567, 5.524, 0.0], [0.0, 0.0, 48.369]], "sites_fractional": [["Ga", 0.0036, 0.5017, 0.5826], ["Ga", 0.1748, 0.8362, 0.5809], ["Ga", 0.9995, 0.998, 0.5794], ["Ga", 0.1682, 0.332, 0.5788], ["Ga", 0.3339, 0.6623, 0.5815], ["Ga", 0.3337, 0.1681, 0.5811], ["Ga", 0.5039, 0.508, 0.5798], ["Ga", 0.6666, 0.8295, 0.5796], ["Ga", 0.5043, 0.0011, 0.5785], ["Ga", 0.6674, 0.3311, 0.5795], ["Ga", 0.8356, 0.6674, 0.5782], ["Ga", 0.8335, 0.1674, 0.5789], ["N", 0.1705, 0.6691, 0.5674], ["N", 0.3382, 0.0056, 0.5672], ["N", 0.1664, 0.1633, 0.5669], ["N", 0.3311, 0.4977, 0.5659], ["N", 0.5, 0.8302, 0.5676], ["N", 0.5003, 0.3353, 0.5682], ["N", 0.6723, 0.6694, 0.5648], ["N", 0.8345, 0.0009, 0.5665], ["N", 0.6689, 0.1678, 0.5646], ["N", 0.8353, 0.4994, 0.5678], ["N", 0.0077, 0.8348, 0.5669], ["N", 0.0022, 0.3341, 0.5674], ["Ga", 0.1673, 0.6669, 0.5273], ["Ga", 0.3338, 0.001, 0.5267], ["Ga", 0.1667, 0.1662, 0.5265], ["Ga", 0.333, 0.5003, 0.5263], ["Ga", 0.4996, 0.8321, 0.5269], ["Ga", 0.4999, 0.3338, 0.5272], ["Ga", 0.6672, 0.6671, 0.5257], ["Ga", 0.8333, 0.0003, 0.5264], ["Ga", 0.6671, 0.1669, 0.5255], ["Ga", 0.8341, 0.4997, 0.527], ["Ga", 0.0017, 0.8336, 0.5266], ["Ga", 0.0004, 0.3341, 0.5269], ["N", 0.0, 0.5, 0.5131], ["N", 0.1667, 0.8333, 0.5131], ["N", 0.0, 0.0, 0.5131], ["N", 0.1667, 0.3333, 0.5131], ["N", 0.3333, 0.6667, 0.5131], ["N", 0.3333, 0.1667, 0.5131], ["N", 0.5, 0.5, 0.5131], ["N", 0.6667, 0.8333, 0.5131], ["N", 0.5, 0.0, 0.5131], ["N", 0.6667, 0.3333, 0.5131], ["N", 0.8333, 0.6667, 0.5131], ["N", 0.8333, 0.1667, 0.5131], ["Ga", 0.0, 0.5, 0.4727], ["Ga", 0.1667, 0.8333, 0.4727], ["Ga", 0.0, 0.0, 0.4727], ["Ga", 0.1667, 0.3333, 0.4727], ["Ga", 0.3333, 0.6667, 0.4727], ["Ga", 0.3333, 0.1667, 0.4727], ["Ga", 0.5, 0.5, 0.4727], ["Ga", 0.6667, 0.8333, 0.4727], ["Ga", 0.5, 0.0, 0.4727], ["Ga", 0.6667, 0.3333, 0.4727], ["Ga", 0.8333, 0.6667, 0.4727], ["Ga", 0.8333, 0.1667, 0.4727], ["N", 0.1667, 0.6667, 0.4594], ["N", 0.3333, 1.0, 0.4594], ["N", 0.1667, 0.1667, 0.4594], ["N", 0.3333, 0.5, 0.4594], ["N", 0.5, 0.8333, 0.4594], ["N", 0.5, 0.3333, 0.4594], ["N", 0.6667, 0.6667, 0.4594], ["N", 0.8333, 1.0, 0.4594], ["N", 0.6667, 0.1667, 0.4594], ["N", 0.8333, 0.5, 0.4594], ["N", 0.0, 0.8333, 0.4594], ["N", 1.0, 0.3333, 0.4594], ["Ga", 0.1667, 0.6667, 0.419], ["Ga", 0.3333, 1.0, 0.419], ["Ga", 0.1667, 0.1667, 0.419], ["Ga", 0.3333, 0.5, 0.419], ["Ga", 0.5, 0.8333, 0.419], ["Ga", 0.5, 0.3333, 0.419], ["Ga", 0.6667, 0.6667, 0.419], ["Ga", 0.8333, 1.0, 0.419], ["Ga", 0.6667, 0.1667, 0.419], ["Ga", 0.8333, 0.5, 0.419], ["Ga", 0.0, 0.8333, 0.419], ["Ga", 1.0, 0.3333, 0.419], ["N", 0.0, 0.5, 0.4058], ["N", 0.1667, 0.8333, 0.4058], ["N", 0.0, 0.0, 0.4058], ["N", 0.1667, 0.3333, 0.4058], ["N", 0.3333, 0.6667, 0.4058], ["N", 0.3333, 0.1667, 0.4058], ["N", 0.5, 0.5, 0.4058], ["N", 0.6667, 0.8333, 0.4058], ["N", 0.5, 0.0, 0.4058], ["N", 0.6667, 0.3333, 0.4058], ["N", 0.8333, 0.6667, 0.4058], ["N", 0.8333, 0.1667, 0.4058], ["Ga", 0.0, 0.5, 0.3653], ["Ga", 0.1667, 0.8333, 0.3653], ["Ga", 0.0, 0.0, 0.3653], ["Ga", 0.1667, 0.3333, 0.3653], ["Ga", 0.3333, 0.6667, 0.3653], ["Ga", 0.3333, 0.1667, 0.3653], ["Ga", 0.5, 0.5, 0.3653], ["Ga", 0.6667, 0.8333, 0.3653], ["Ga", 0.5, 0.0, 0.3653], ["Ga", 0.6667, 0.3333, 0.3653], ["Ga", 0.8333, 0.6667, 0.3653], ["Ga", 0.8333, 0.1667, 0.3653], ["N", 0.1667, 0.6667, 0.3521], ["N", 0.3333, 1.0, 0.3521], ["N", 0.1667, 0.1667, 0.3521], ["N", 0.3333, 0.5, 0.3521], ["N", 0.5, 0.8333, 0.3521], ["N", 0.5, 0.3333, 0.3521], ["N", 0.6667, 0.6667, 0.3521], ["N", 0.8333, 1.0, 0.3521], ["N", 0.6667, 0.1667, 0.3521], ["N", 0.8333, 0.5, 0.3521], ["N", 0.0, 0.8333, 0.3521], ["N", 1.0, 0.3333, 0.3521], ["H", 0.3333, 1.0, 0.331], ["H", 0.1667, 0.1667, 0.331], ["H", 0.3333, 0.5, 0.331], ["H", 0.5, 0.8333, 0.331], ["H", 0.6667, 0.6667, 0.331], ["H", 0.6667, 0.1667, 0.331], ["H", 0.8333, 0.5, 0.331], ["H", 0.0, 0.8333, 0.331], ["H", 1.0, 0.3333, 0.331], ["Ga", 0.9929, 0.4973, 0.0017], ["Ga", 0.1653, 0.8357, 0.0011], ["Ga", 0.0043, 0.0015, 0.9985], ["Ga", 0.1646, 0.3255, 0.9969], ["Ga", 0.3283, 0.6656, 0.001], ["Ga", 0.3413, 0.1742, 0.9976], ["Ga", 0.4823, 0.4863, 0.0009], ["Ga", 0.664, 0.8362, 0.0006], ["Ga", 0.5016, 0.0035, 0.0027], ["Ga", 0.6643, 0.3318, 0.0036], ["Ga", 0.8289, 0.6663, 0.0031], ["Ga", 0.8519, 0.1726, 0.9957], ["N", 0.1612, 0.6664, 0.0126], ["N", 0.3334, 0.0006, 0.0135], ["N", 0.1707, 0.1639, 0.0125], ["N", 0.323, 0.4985, 0.0134], ["N", 0.4957, 0.8319, 0.0138], ["N", 0.5022, 0.3323, 0.0155], ["N", 0.6566, 0.6626, 0.0114], ["N", 0.8366, 0.0007, 0.0119], ["N", 0.6729, 0.1685, 0.0127], ["N", 0.8296, 0.5004, 0.0152], ["N", 0.9971, 0.8329, 0.0134], ["N", 0.0006, 0.3377, 0.0136], ["Ga", 0.1658, 0.6665, 0.0537], ["Ga", 0.3334, 0.0012, 0.0537], ["Ga", 0.1679, 0.1667, 0.0528], ["Ga", 0.3304, 0.4987, 0.0536], ["Ga", 0.4991, 0.8328, 0.0541], ["Ga", 0.4994, 0.3322, 0.0547], ["Ga", 0.6642, 0.6658, 0.0534], ["Ga", 0.8349, 0.0016, 0.0528], ["Ga", 0.6688, 0.1672, 0.0535], ["Ga", 0.8331, 0.4997, 0.055], ["Ga", 0.0003, 0.8347, 0.0539], ["Ga", 0.9999, 0.333, 0.0533], ["N", 0.0, 0.5, 0.0669], ["N", 0.1667, 0.8333, 0.0669], ["N", 0.0, 0.0, 0.0669], ["N", 0.1667, 0.3333, 0.0669], ["N", 0.3333, 0.6667, 0.0669], ["N", 0.3333, 0.1667, 0.0669], ["N", 0.5, 0.5, 0.0669], ["N", 0.6667, 0.8333, 0.0669], ["N", 0.5, 0.0, 0.0669], ["N", 0.6667, 0.3333, 0.0669], ["N", 0.8333, 0.6667, 0.0669], ["N", 0.8333, 0.1667, 0.0669], ["Ga", 0.0, 0.5, 0.1074], ["Ga", 0.1667, 0.8333, 0.1074], ["Ga", 0.0, 0.0, 0.1074], ["Ga", 0.1667, 0.3333, 0.1074], ["Ga", 0.3333, 0.6667, 0.1074], ["Ga", 0.3333, 0.1667, 0.1074], ["Ga", 0.5, 0.5, 0.1074], ["Ga", 0.6667, 0.8333, 0.1074], ["Ga", 0.5, 0.0, 0.1074], ["Ga", 0.6667, 0.3333, 0.1074], ["Ga", 0.8333, 0.6667, 0.1074], ["Ga", 0.8333, 0.1667, 0.1074], ["N", 0.1667, 0.6667, 0.1206], ["N", 0.3333, 1.0, 0.1206], ["N", 0.1667, 0.1667, 0.1206], ["N", 0.3333, 0.5, 0.1206], ["N", 0.5, 0.8333, 0.1206], ["N", 0.5, 0.3333, 0.1206], ["N", 0.6667, 0.6667, 0.1206], ["N", 0.8333, 1.0, 0.1206], ["N", 0.6667, 0.1667, 0.1206], ["N", 0.8333, 0.5, 0.1206], ["N", 0.0, 0.8333, 0.1206], ["N", 1.0, 0.3333, 0.1206], ["Ga", 0.1667, 0.6667, 0.1611], ["Ga", 0.3333, 1.0, 0.1611], ["Ga", 0.1667, 0.1667, 0.1611], ["Ga", 0.3333, 0.5, 0.1611], ["Ga", 0.5, 0.8333, 0.1611], ["Ga", 0.5, 0.3333, 0.1611], ["Ga", 0.6667, 0.6667, 0.1611], ["Ga", 0.8333, 1.0, 0.1611], ["Ga", 0.6667, 0.1667, 0.1611], ["Ga", 0.8333, 0.5, 0.1611], ["Ga", 0.0, 0.8333, 0.1611], ["Ga", 1.0, 0.3333, 0.1611], ["N", 0.0, 0.5, 0.1743], ["N", 0.1667, 0.8333, 0.1743], ["N", 0.0, 0.0, 0.1743], ["N", 0.1667, 0.3333, 0.1743], ["N", 0.3333, 0.6667, 0.1743], ["N", 0.3333, 0.1667, 0.1743], ["N", 0.5, 0.5, 0.1743], ["N", 0.6667, 0.8333, 0.1743], ["N", 0.5, 0.0, 0.1743], ["N", 0.6667, 0.3333, 0.1743], ["N", 0.8333, 0.6667, 0.1743], ["N", 0.8333, 0.1667, 0.1743], ["Ga", 0.0, 0.5, 0.2148], ["Ga", 0.1667, 0.8333, 0.2148], ["Ga", 0.0, 0.0, 0.2148], ["Ga", 0.1667, 0.3333, 0.2148], ["Ga", 0.3333, 0.6667, 0.2148], ["Ga", 0.3333, 0.1667, 0.2148], ["Ga", 0.5, 0.5, 0.2148], ["Ga", 0.6667, 0.8333, 0.2148], ["Ga", 0.5, 0.0, 0.2148], ["Ga", 0.6667, 0.3333, 0.2148], ["Ga", 0.8333, 0.6667, 0.2148], ["Ga", 0.8333, 0.1667, 0.2148], ["N", 0.1667, 0.6667, 0.228], ["N", 0.3333, 1.0, 0.228], ["N", 0.1667, 0.1667, 0.228], ["N", 0.3333, 0.5, 0.228], ["N", 0.5, 0.8333, 0.228], ["N", 0.5, 0.3333, 0.228], ["N", 0.6667, 0.6667, 0.228], ["N", 0.8333, 1.0, 0.228], ["N", 0.6667, 0.1667, 0.228], ["N", 0.8333, 0.5, 0.228], ["N", 0.0, 0.8333, 0.228], ["N", 1.0, 0.3333, 0.228], ["H", 0.3333, 1.0, 0.2491], ["H", 0.1667, 0.1667, 0.2491], ["H", 0.3333, 0.5, 0.2491], ["H", 0.5, 0.8333, 0.2491], ["H", 0.6667, 0.6667, 0.2491], ["H", 0.6667, 0.1667, 0.2491], ["H", 0.8333, 0.5, 0.2491], ["H", 0.0, 0.8333, 0.2491], ["H", 1.0, 0.3333, 0.2491], ["O", 0.0054, 0.5909, 0.8901], ["P", 0.8595, 0.2398, 0.7094], ["O", 0.3117, 0.7056, 0.8184], ["O", 0.9719, 0.9674, 0.6182], ["O", 0.8696, 0.3787, 0.7184], ["O", 0.4036, 0.1513, 0.9624], ["O", 0.4265, 0.1387, 0.7857], ["Al", 0.0231, 0.1338, 0.9395], ["P", 0.3705, 0.1076, 0.7239], ["O", 0.9708, 0.348, 0.9003], ["Al", 0.3035, 0.2119, 0.7745], ["Al", 0.4625, 0.7674, 0.7994], ["P", 0.3957, 0.9968, 0.7763], ["O", 0.8211, 0.8097, 0.6578], ["O", 0.0413, 0.5771, 0.7647], ["P", 0.1013, 0.2856, 0.7414], ["P", 0.3113, 0.6805, 0.932], ["P", 0.2689, 0.9784, 0.8673], ["O", 0.3723, 0.3468, 0.7976], ["O", 0.6619, 0.386, 0.9629], ["P", 0.0236, 0.4472, 0.7801], ["O", 0.9623, 0.9816, 0.6937], ["Al", 0.2167, 0.5453, 0.832], ["O", 0.1629, 0.1952, 0.663], ["O", 0.1318, 0.9189, 0.6579], ["O", 0.0194, 0.5132, 0.6192], ["Al", 0.8965, 0.8342, 0.8005], ["O", 0.8391, 0.7176, 0.7041], ["O", 0.5543, 0.5332, 0.9366], ["O", 0.2443, 0.1178, 0.8768], ["P", 0.486, 0.6264, 0.7467], ["O", 0.1663, 0.0642, 0.7953], ["O", 0.9396, 0.202, 0.7339], ["O", 0.3052, 0.1737, 0.6208], ["O", 0.954, 0.7564, 0.9158], ["O", 0.501, 0.8782, 0.693], ["Al", 0.6363, 0.5788, 0.8599], ["O", 0.6297, 0.9804, 0.9195], ["P", 0.2405, 0.8768, 0.6493], ["O", 0.174, 0.562, 0.9191], ["O", 0.3816, 0.9815, 0.6613], ["O", 0.2322, 0.0428, 0.7086], ["P", 0.55, 0.6242, 0.9135], ["Al", 0.3454, 0.9767, 0.9453], ["O", 0.4024, 0.476, 0.75], ["O", 0.5145, 0.5735, 0.6133], ["Al", 0.1306, 0.3366, 0.6793], ["O", 0.3756, 0.3661, 0.9723], ["O", 0.8577, 0.9456, 0.8191], ["O", 0.1179, 0.4024, 0.7623], ["Al", 0.5435, 0.0515, 0.6832], ["O", 0.6449, 0.8629, 0.963], ["O", 0.3178, 0.6401, 0.6193], ["O", 0.2382, 0.8713, 0.6174], ["O", 0.5482, 0.025, 0.6154], ["O", 0.7895, 0.5949, 0.8773], ["O", 0.8034, 0.4995, 0.922], ["O", 0.7529, 0.6573, 0.7954], ["P", 0.6705, 0.1629, 0.6267], ["P", 0.4239, 0.4663, 0.8178], ["O", 0.6069, 0.8745, 0.8218], ["O", 0.8676, 0.3458, 0.7748], ["P", 0.8358, 0.8332, 0.6261], ["O", 0.2991, 0.445, 0.8357], ["O", 0.6574, 0.2891, 0.6169], ["O", 0.8436, 0.6461, 0.9644], ["O", 0.0366, 0.2344, 0.9685], ["Al", 0.8708, 0.4665, 0.7484], ["O", 0.1901, 0.7289, 0.6601], ["O", 0.9023, 0.8206, 0.7629], ["O", 0.2277, 0.0128, 0.9229], ["Al", 0.064, 0.8829, 0.94], ["O", 0.0671, 0.4552, 0.8097], ["O", 0.3861, 0.2262, 0.7415], ["O", 0.7079, 0.8523, 0.6973], ["O", 0.1782, 0.3478, 0.7145], ["Al", 0.4048, 0.5644, 0.6397], ["O", 0.3062, 0.6456, 0.9624], ["P", 0.7709, 0.6732, 0.7637], ["O", 0.4244, 0.2622, 0.9136], ["Al", 0.164, 0.5862, 0.6397], ["Al", 0.7492, 0.9454, 0.8997], ["O", 0.4601, 0.7285, 0.7625], ["P", 0.8921, 0.6216, 0.8997], ["P", 0.6415, 0.9893, 0.9504], ["O", 0.9233, 0.4683, 0.9638], ["O", 0.4928, 0.1472, 0.7052], ["P", 0.1789, 0.9496, 0.8095], ["O", 0.752, 0.974, 0.8643], ["O", 0.3294, 0.8216, 0.9257], ["O", 0.2813, 0.0092, 0.8344], ["O", 0.1451, 0.1967, 0.7564], ["O", 0.95, 0.2668, 0.6837], ["O", 0.0176, 0.9859, 0.9599], ["O", 0.1805, 0.3116, 0.6175], ["P", 0.7275, 0.8862, 0.838], ["O", 0.2166, 0.4895, 0.6611], ["O", 0.5337, 0.4551, 0.8362], ["P", 0.813, 0.5024, 0.9541], ["O", 0.1823, 0.2119, 0.92], ["O", 0.4289, 0.6622, 0.9183], ["O", 0.2432, 0.8881, 0.7887], ["O", 0.652, 0.685, 0.7489], ["O", 0.4762, 0.6612, 0.7147], ["O", 0.6641, 0.1557, 0.6579], ["P", 0.8385, 0.8334, 0.69], ["P", 0.2662, 0.2698, 0.6361], ["O", 0.3628, 0.9856, 0.7439], ["O", 0.3843, 0.3931, 0.6505], ["O", 0.715, 0.1202, 0.7077], ["O", 0.1609, 0.5303, 0.8672], ["O", 0.4886, 0.9429, 0.7842], ["O", 0.6816, 0.7648, 0.9104], ["O", 0.7075, 0.7459, 0.8484], ["O", 0.8102, 0.1774, 0.6168], ["O", 0.502, 0.983, 0.9624], ["O", 0.7122, 0.8486, 0.6171], ["O", 0.0358, 0.8305, 0.8171], ["O", 0.1777, 0.8571, 0.9628], ["O", 0.1356, 0.8516, 0.8731], ["O", 0.7755, 0.5501, 0.7508], ["Al", 0.1293, 0.0343, 0.6809], ["O", 0.8364, 0.7033, 0.6157], ["P", 0.5457, 0.7712, 0.6913], ["O", 0.7614, 0.127, 0.961], ["P", 0.2715, 0.1579, 0.9074], ["P", 0.0725, 0.4904, 0.8926], ["O", 0.5132, 0.5449, 0.8865], ["O", 0.4887, 0.6097, 0.8047], ["Al", 0.4746, 0.3385, 0.9471], ["O", 0.4056, 0.0161, 0.8791], ["O", 0.9017, 0.0356, 0.9163], ["O", 0.5145, 0.6919, 0.6648]]}, "definitions": "The barrier for holes is the channel's valence edge less the insulator's, and that for electrons is the insulator's conduction edge less the channel's. By our own rule, the glass's valence edge passes over one filled level for every 20 anions, which in oxides usually puts it 0.2 to 0.7 eV under the highest, and with nitrogen can put it further. Its conduction edge passes over up to as many empty levels that are spread over fewer than ten atoms.", "run_times": ["r²SCAN and HSE06 on the channel's crystal (4 atoms): 11 s on 16 vCPUs (Intel Xeon).", "melt, quench and vibrations of the glass with PET-MAD, 6 runs (118 atoms): 1,364 to 1,932 s each on 4 vCPUs (AMD EPYC, Intel Xeon).", "r²SCAN relaxation of the glass in the DFT code, 6 runs (118 atoms): 126 to 935 s each on 16 vCPUs (AMD EPYC, Intel Xeon).", "levels of the glass in the DFT code, once with HSE06 and twice with dielectric-dependent PBE0, 6 runs (118 atoms): 244 to 458 s each on 16 vCPUs (AMD EPYC, Intel Xeon).", "melt and quench of the insulator on the channel with PET-MAD, 10 runs (301 atoms): 722 to 1,872 s each on 16 vCPUs (AMD EPYC, Intel Xeon).", "r²SCAN relaxation of the stack in the DFT code, 10 runs (391 atoms): 508 to 863 s each on 16 vCPUs (AMD EPYC, Intel Xeon)."]}